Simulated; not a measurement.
{"series": "on α-cristobalite SiO₂(101) with 4.9 NH₂ per nm²: M(NMe₂)₄ binds at N–H and loses NMe₂ as HNMe₂", "what_changes": "the central atom M", "about": "These values are gathered from the members' own records, and the series may have further members that aren't given here. A pair of members is compared in the methods that have both. The methods disagree on it if two put it in opposite orders, each by more than any stated margin, and it's otherwise too close to tell if one is within that margin. Signs are counted likewise. A percentage is null where the mean size is within the margin. Agreement between methods doesn't show that they're right.", "quantities": [{"quantity": "the barrier from the lowest earlier minimum on the surface to the saddle, in eV", "methods_and_checks": ["Plane-wave PAW DFT on slabs in the DFT code, with no zero-point terms. A learned potential proposed the structures, r²SCAN+rVV10 converged them, and any other method is a single point on those. This sort of step missed our check against measurements. Against 4 measured apparent activation energies, of silanes with silica's OH and of water with Al–CH₃, with zero-point terms added, r²SCAN+rVV10 was off by 0.27 eV on average (31% of their mean size), and too low in 2. On the same structures the error was 0.26 eV (30%) in HSE06-D3(BJ), 0.28 eV (33%) in rev-vdW-DF2, 0.48 eV (56%) in RPBE. Of 5 differences over 0.3 eV between those cases, r²SCAN+rVV10 had the right sign in 3, and was off by 0.45 eV (55%) on average. One reference was measured in supercritical CO₂, and one is our slope through two measured rates. No barrier of a metal precursor, or on a nitride, was checked. As a rough test of energies, one molecule's ligand exchanges in r²SCAN+rVV10 released this share of a whole cycle's measured heat, which includes the film's condensation: 72% for Al₂O₃. RPBE has no dispersion term, so can put a state that dispersion binds, as it does a large adsorbed molecule, far too high. The methods' agreement is therefore also counted without it."], "members": [{"member": "Sn", "r²SCAN+rVV10": 0.59, "HSE06-D3(BJ)": 0.73, "rev-vdW-DF2": 0.7, "RPBE": 1.19, "ωB97M-V": 0.77}, {"member": "Zr", "r²SCAN+rVV10": 0.44, "HSE06-D3(BJ)": 0.46, "rev-vdW-DF2": 0.45, "RPBE": 0.56, "ωB97M-V": 0.57}], "agreement": {"margin": 0.03, "all methods but RPBE": {"on_each_member's_sign": {"agree": 2, "disagree": 0}, "on_each_pair's_order": {"agree": 1, "disagree": 0}}, "all methods": {"on_each_member's_sign": {"agree": 2, "disagree": 0}, "on_each_pair's_order": {"agree": 1, "disagree": 0}}, "HSE06-D3(BJ) against r²SCAN+rVV10": {"on_each_member's_sign": {"agree": 2, "disagree": 0}, "on_each_pair's_order": {"agree": 1, "disagree": 0}, "mean_difference": 0.08, "mean_absolute_difference_as_percent_of_the_mean_size": 15.5, "mean_absolute_difference_in_changes_between_members_as_percent_of_their_mean_size": 80.0}, "rev-vdW-DF2 against r²SCAN+rVV10": {"on_each_member's_sign": {"agree": 2, "disagree": 0}, "on_each_pair's_order": {"agree": 1, "disagree": 0}, "mean_difference": 0.06, "mean_absolute_difference_as_percent_of_the_mean_size": 11.7, "mean_absolute_difference_in_changes_between_members_as_percent_of_their_mean_size": 66.7}, "ωB97M-V against r²SCAN+rVV10": {"on_each_member's_sign": {"agree": 2, "disagree": 0}, "on_each_pair's_order": {"agree": 1, "disagree": 0}, "mean_difference": 0.155, "mean_absolute_difference_as_percent_of_the_mean_size": 30.1, "mean_absolute_difference_in_changes_between_members_as_percent_of_their_mean_size": 33.3}, "RPBE against r²SCAN+rVV10": {"on_each_member's_sign": {"agree": 2, "disagree": 0}, "on_each_pair's_order": {"agree": 1, "disagree": 0}, "mean_difference": 0.36, "mean_absolute_difference_as_percent_of_the_mean_size": 69.9, "mean_absolute_difference_in_changes_between_members_as_percent_of_their_mean_size": 320.0}}}, {"quantity": "the largest rise on the whole way from the reactants to the products, any desorption included, in eV", "methods_and_checks": ["Plane-wave PAW DFT on slabs in the DFT code, with no zero-point terms. A learned potential proposed the structures, r²SCAN+rVV10 converged them, and any other method is a single point on those. This sort of step missed our check against measurements. Against 4 measured apparent activation energies, of silanes with silica's OH and of water with Al–CH₃, with zero-point terms added, r²SCAN+rVV10 was off by 0.27 eV on average (31% of their mean size), and too low in 2. On the same structures the error was 0.26 eV (30%) in HSE06-D3(BJ), 0.28 eV (33%) in rev-vdW-DF2, 0.48 eV (56%) in RPBE. Of 5 differences over 0.3 eV between those cases, r²SCAN+rVV10 had the right sign in 3, and was off by 0.45 eV (55%) on average. One reference was measured in supercritical CO₂, and one is our slope through two measured rates. No barrier of a metal precursor, or on a nitride, was checked. As a rough test of energies, one molecule's ligand exchanges in r²SCAN+rVV10 released this share of a whole cycle's measured heat, which includes the film's condensation: 72% for Al₂O₃. RPBE has no dispersion term, so can put a state that dispersion binds, as it does a large adsorbed molecule, far too high. The methods' agreement is therefore also counted without it."], "members": [{"member": "Sn", "r²SCAN+rVV10": 0.59, "HSE06-D3(BJ)": 0.73, "rev-vdW-DF2": 0.7, "RPBE": 1.59, "ωB97M-V": 0.77}, {"member": "Zr", "r²SCAN+rVV10": 1.04, "HSE06-D3(BJ)": 0.95, "rev-vdW-DF2": 0.93, "RPBE": 1.21, "ωB97M-V": 1.1}], "agreement": {"margin": 0.03, "all methods but RPBE": {"on_each_member's_sign": {"agree": 2, "disagree": 0}, "on_each_pair's_order": {"agree": 1, "disagree": 0}}, "all methods": {"on_each_member's_sign": {"agree": 2, "disagree": 0}, "on_each_pair's_order": {"agree": 0, "disagree": 1}}, "HSE06-D3(BJ) against r²SCAN+rVV10": {"on_each_member's_sign": {"agree": 2, "disagree": 0}, "on_each_pair's_order": {"agree": 1, "disagree": 0}, "mean_difference": 0.025, "mean_absolute_difference_as_percent_of_the_mean_size": 14.1, "mean_absolute_difference_in_changes_between_members_as_percent_of_their_mean_size": 51.1}, "rev-vdW-DF2 against r²SCAN+rVV10": {"on_each_member's_sign": {"agree": 2, "disagree": 0}, "on_each_pair's_order": {"agree": 1, "disagree": 0}, "mean_difference": 0.0, "mean_absolute_difference_as_percent_of_the_mean_size": 13.5, "mean_absolute_difference_in_changes_between_members_as_percent_of_their_mean_size": 48.9}, "ωB97M-V against r²SCAN+rVV10": {"on_each_member's_sign": {"agree": 2, "disagree": 0}, "on_each_pair's_order": {"agree": 1, "disagree": 0}, "mean_difference": 0.12, "mean_absolute_difference_as_percent_of_the_mean_size": 14.7, "mean_absolute_difference_in_changes_between_members_as_percent_of_their_mean_size": 26.7}, "RPBE against r²SCAN+rVV10": {"on_each_member's_sign": {"agree": 2, "disagree": 0}, "on_each_pair's_order": {"agree": 0, "disagree": 1}, "mean_difference": 0.585, "mean_absolute_difference_as_percent_of_the_mean_size": 71.8, "mean_absolute_difference_in_changes_between_members_as_percent_of_their_mean_size": 184.4}}}, {"quantity": "the saddle's energy from the gas, in eV", "methods_and_checks": ["Plane-wave PAW DFT on slabs in the DFT code, with no zero-point terms. A learned potential proposed the structures, r²SCAN+rVV10 converged them, and any other method is a single point on those. This sort of step missed our check against measurements. Against 4 measured apparent activation energies, of silanes with silica's OH and of water with Al–CH₃, with zero-point terms added, r²SCAN+rVV10 was off by 0.27 eV on average (31% of their mean size), and too low in 2. On the same structures the error was 0.26 eV (30%) in HSE06-D3(BJ), 0.28 eV (33%) in rev-vdW-DF2, 0.48 eV (56%) in RPBE. Of 5 differences over 0.3 eV between those cases, r²SCAN+rVV10 had the right sign in 3, and was off by 0.45 eV (55%) on average. One reference was measured in supercritical CO₂, and one is our slope through two measured rates. No barrier of a metal precursor, or on a nitride, was checked. As a rough test of energies, one molecule's ligand exchanges in r²SCAN+rVV10 released this share of a whole cycle's measured heat, which includes the film's condensation: 72% for Al₂O₃. RPBE has no dispersion term, so can put a state that dispersion binds, as it does a large adsorbed molecule, far too high. The methods' agreement is therefore also counted without it."], "members": [{"member": "Sn", "r²SCAN+rVV10": -0.29, "HSE06-D3(BJ)": -0.21, "rev-vdW-DF2": -0.1, "RPBE": 1.59, "ωB97M-V": -0.13}, {"member": "Zr", "r²SCAN+rVV10": -0.53, "HSE06-D3(BJ)": -0.57, "rev-vdW-DF2": -0.37, "RPBE": 1.21, "ωB97M-V": -0.44}], "agreement": {"margin": 0.03, "all methods but RPBE": {"on_each_member's_sign": {"agree": 2, "disagree": 0}, "on_each_pair's_order": {"agree": 1, "disagree": 0}}, "all methods": {"on_each_member's_sign": {"agree": 0, "disagree": 2}, "on_each_pair's_order": {"agree": 1, "disagree": 0}}, "HSE06-D3(BJ) against r²SCAN+rVV10": {"on_each_member's_sign": {"agree": 2, "disagree": 0}, "on_each_pair's_order": {"agree": 1, "disagree": 0}, "mean_difference": 0.02, "mean_absolute_difference_as_percent_of_the_mean_size": 14.6, "mean_absolute_difference_in_changes_between_members_as_percent_of_their_mean_size": 50.0}, "rev-vdW-DF2 against r²SCAN+rVV10": {"on_each_member's_sign": {"agree": 2, "disagree": 0}, "on_each_pair's_order": {"agree": 1, "disagree": 0}, "mean_difference": 0.175, "mean_absolute_difference_as_percent_of_the_mean_size": 42.7, "mean_absolute_difference_in_changes_between_members_as_percent_of_their_mean_size": 12.5}, "ωB97M-V against r²SCAN+rVV10": {"on_each_member's_sign": {"agree": 2, "disagree": 0}, "on_each_pair's_order": {"agree": 1, "disagree": 0}, "mean_difference": 0.125, "mean_absolute_difference_as_percent_of_the_mean_size": 30.5, "mean_absolute_difference_in_changes_between_members_as_percent_of_their_mean_size": 29.2}, "RPBE against r²SCAN+rVV10": {"on_each_member's_sign": {"agree": 0, "disagree": 2}, "on_each_pair's_order": {"agree": 1, "disagree": 0}, "mean_difference": 1.81, "mean_absolute_difference_as_percent_of_the_mean_size": 441.5, "mean_absolute_difference_in_changes_between_members_as_percent_of_their_mean_size": 58.3}}}, {"quantity": "the adsorption energy, in eV", "methods_and_checks": ["Plane-wave PAW DFT on slabs in the DFT code, with no zero-point terms. A learned potential proposed the structures, r²SCAN+rVV10 converged them, and any other method is a single point on those. This sort of step missed our check against measurements. Against 4 measured apparent activation energies, of silanes with silica's OH and of water with Al–CH₃, with zero-point terms added, r²SCAN+rVV10 was off by 0.27 eV on average (31% of their mean size), and too low in 2. On the same structures the error was 0.26 eV (30%) in HSE06-D3(BJ), 0.28 eV (33%) in rev-vdW-DF2, 0.48 eV (56%) in RPBE. Of 5 differences over 0.3 eV between those cases, r²SCAN+rVV10 had the right sign in 3, and was off by 0.45 eV (55%) on average. One reference was measured in supercritical CO₂, and one is our slope through two measured rates. No barrier of a metal precursor, or on a nitride, was checked. As a rough test of energies, one molecule's ligand exchanges in r²SCAN+rVV10 released this share of a whole cycle's measured heat, which includes the film's condensation: 72% for Al₂O₃. RPBE has no dispersion term, so can put a state that dispersion binds, as it does a large adsorbed molecule, far too high. The methods' agreement is therefore also counted without it."], "members": [{"member": "Sn", "r²SCAN+rVV10": -0.88, "HSE06-D3(BJ)": -0.93, "rev-vdW-DF2": -0.79, "RPBE": 0.4, "ωB97M-V": -0.91}, {"member": "Zr", "r²SCAN+rVV10": -0.98, "HSE06-D3(BJ)": -1.03, "rev-vdW-DF2": -0.82, "RPBE": 0.66, "ωB97M-V": -1.02}], "agreement": {"margin": 0.03, "all methods but RPBE": {"on_each_member's_sign": {"agree": 2, "disagree": 0}, "on_each_pair's_order": {"agree": 0, "disagree": 0, "too_close_to_tell": 1}}, "all methods": {"on_each_member's_sign": {"agree": 0, "disagree": 2}, "on_each_pair's_order": {"agree": 0, "disagree": 1}}, "HSE06-D3(BJ) against r²SCAN+rVV10": {"on_each_member's_sign": {"agree": 2, "disagree": 0}, "on_each_pair's_order": {"agree": 1, "disagree": 0}, "mean_difference": -0.05, "mean_absolute_difference_as_percent_of_the_mean_size": 5.4, "mean_absolute_difference_in_changes_between_members_as_percent_of_their_mean_size": 0.0}, "rev-vdW-DF2 against r²SCAN+rVV10": {"on_each_member's_sign": {"agree": 2, "disagree": 0}, "on_each_pair's_order": {"agree": 0, "disagree": 0, "too_close_to_tell": 1}, "mean_difference": 0.125, "mean_absolute_difference_as_percent_of_the_mean_size": 13.4, "mean_absolute_difference_in_changes_between_members_as_percent_of_their_mean_size": 70.0}, "ωB97M-V against r²SCAN+rVV10": {"on_each_member's_sign": {"agree": 2, "disagree": 0}, "on_each_pair's_order": {"agree": 1, "disagree": 0}, "mean_difference": -0.035, "mean_absolute_difference_as_percent_of_the_mean_size": 3.8, "mean_absolute_difference_in_changes_between_members_as_percent_of_their_mean_size": 10.0}, "RPBE against r²SCAN+rVV10": {"on_each_member's_sign": {"agree": 0, "disagree": 2}, "on_each_pair's_order": {"agree": 0, "disagree": 1}, "mean_difference": 1.46, "mean_absolute_difference_as_percent_of_the_mean_size": 157.0, "mean_absolute_difference_in_changes_between_members_as_percent_of_their_mean_size": 360.0}}}, {"quantity": "the reaction energy, in eV", "methods_and_checks": ["Plane-wave PAW DFT on slabs in the DFT code, with no zero-point terms. A learned potential proposed the structures, r²SCAN+rVV10 converged them, and any other method is a single point on those. This sort of step missed our check against measurements. Against 4 measured apparent activation energies, of silanes with silica's OH and of water with Al–CH₃, with zero-point terms added, r²SCAN+rVV10 was off by 0.27 eV on average (31% of their mean size), and too low in 2. On the same structures the error was 0.26 eV (30%) in HSE06-D3(BJ), 0.28 eV (33%) in rev-vdW-DF2, 0.48 eV (56%) in RPBE. Of 5 differences over 0.3 eV between those cases, r²SCAN+rVV10 had the right sign in 3, and was off by 0.45 eV (55%) on average. One reference was measured in supercritical CO₂, and one is our slope through two measured rates. No barrier of a metal precursor, or on a nitride, was checked. As a rough test of energies, one molecule's ligand exchanges in r²SCAN+rVV10 released this share of a whole cycle's measured heat, which includes the film's condensation: 72% for Al₂O₃. RPBE has no dispersion term, so can put a state that dispersion binds, as it does a large adsorbed molecule, far too high. The methods' agreement is therefore also counted without it."], "members": [{"member": "Sn", "r²SCAN+rVV10": -0.79, "HSE06-D3(BJ)": -0.89, "rev-vdW-DF2": -0.67, "RPBE": 0.17, "ωB97M-V": -0.84}, {"member": "Zr", "r²SCAN+rVV10": -0.8, "HSE06-D3(BJ)": -0.87, "rev-vdW-DF2": -0.63, "RPBE": 0.31, "ωB97M-V": -0.86}], "agreement": {"margin": 0.03, "all methods but RPBE": {"on_each_member's_sign": {"agree": 2, "disagree": 0}, "on_each_pair's_order": {"agree": 0, "disagree": 0, "too_close_to_tell": 1}}, "all methods": {"on_each_member's_sign": {"agree": 0, "disagree": 2}, "on_each_pair's_order": {"agree": 0, "disagree": 0, "too_close_to_tell": 1}}, "HSE06-D3(BJ) against r²SCAN+rVV10": {"on_each_member's_sign": {"agree": 2, "disagree": 0}, "on_each_pair's_order": {"agree": 0, "disagree": 0, "too_close_to_tell": 1}, "mean_difference": -0.085, "mean_absolute_difference_as_percent_of_the_mean_size": 10.7, "mean_absolute_difference_in_changes_between_members_as_percent_of_their_mean_size": null}, "rev-vdW-DF2 against r²SCAN+rVV10": {"on_each_member's_sign": {"agree": 2, "disagree": 0}, "on_each_pair's_order": {"agree": 0, "disagree": 0, "too_close_to_tell": 1}, "mean_difference": 0.145, "mean_absolute_difference_as_percent_of_the_mean_size": 18.2, "mean_absolute_difference_in_changes_between_members_as_percent_of_their_mean_size": null}, "ωB97M-V against r²SCAN+rVV10": {"on_each_member's_sign": {"agree": 2, "disagree": 0}, "on_each_pair's_order": {"agree": 0, "disagree": 0, "too_close_to_tell": 1}, "mean_difference": -0.055, "mean_absolute_difference_as_percent_of_the_mean_size": 6.9, "mean_absolute_difference_in_changes_between_members_as_percent_of_their_mean_size": null}, "RPBE against r²SCAN+rVV10": {"on_each_member's_sign": {"agree": 0, "disagree": 2}, "on_each_pair's_order": {"agree": 0, "disagree": 0, "too_close_to_tell": 1}, "mean_difference": 1.04, "mean_absolute_difference_as_percent_of_the_mean_size": 130.2, "mean_absolute_difference_in_changes_between_members_as_percent_of_their_mean_size": null}}}]}